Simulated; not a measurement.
{"step": "CCN* → C2* + N*", "face": "NbSi₂(10-12)", "about": "Part of a survey of atoms and small clusters of C, B, Si and P, some with N or O, which a precursor or co-reactant might leave in the thermal atomic layer deposition of NbSi2 on itself. The slab was cut from the crystal at rev-vdW-DF2's lattice (a = 4.810, c = 6.607 Å), and is 7.6 Å thick, with its lowest 52% of atoms held and Si outermost. In rev-vdW-DF2 it had the lowest surface energy, by only 1 to 3%, of 24 endings of 6 low-index faces that aren't polar, each in its smallest cell, at chemical potentials midway between those of the film's equilibria with its two neighbouring solids. In rev-vdW-DF2's tests of this slab with Cl, CO and an adatom, a finer k-mesh than the energies' moved an energy of adsorption by up to 0.006 eV (0.5%), a wider cell (where the site was the same) by 0.01 eV (1.0%), and more held layers by 0.03 eV (2.5%), where the percentages are of those energies' mean size.", "method": "Plane-wave PAW DFT in our DFT code. rev-vdW-DF2 made the structures and vibrations, from starts that learned potentials proposed, and r²SCAN+rVV10, optB88-vdW and RPBE are single points on those structures. optB88-vdW is close kin to rev-vdW-DF2, so their agreement shows little, and RPBE has no dispersion, so it binds large fragments too weakly. A star marks what is adsorbed. Each fragment is alone in its cell on a clean face, where a film that grows is crowded and rough. Energies are electronic, with no zero-point energy unless they say so. The slab is Nb27Si60, with its lowest 45 atoms held, in a cell of 1.53 nm² by 22.5 Å, with a dipole correction. Its k-mesh is 2×2 shifted for structures and 3×3 shifted for energies, which are extrapolated from a Gaussian smearing of 0.2 eV. Each energy had a search for lower electronic states. rev-vdW-DF2's also tested for a magnet, and the other methods have spin only where it found one. Wavenumbers are with the slab held still, so by the reduced mass the stretch of a bond to one of its atoms is too low, by up to about half where that atom is much the lighter. Reactants and products are each at their lowest found, and apart, from runs that aren't among those timed here. Atoms count as bonded within 1.22 times the sum of their covalent radii plus 0.1 Å, and hollows of different stacking aren't told apart.", "search": "The learned potential PET-MAD began 18 scans and 40 guesses with the bonds half made, and refined the lowest, which it also tried at 24 other places. Another learned potential climbed from 32 copies of the lowest tops. DFT tried 2 of the lowest paths, and a lower one may exist. Moves between sites and conformers are taken to be faster than the step. One calculator jumped between all these structures, which is the likely cause of any warning on its trajectory's energy.", "known_errors": ["Against 15 barriers of small molecules on Ru, Rh, Ir and NiAl, derived from measurements (three are those of functionals that match molecular beams, one of them RPBE), the mean absolute error was 0.41 eV (46% of the mean size) in rev-vdW-DF2, 0.50 (55%) in r²SCAN+rVV10, 0.35 (39%) in optB88-vdW and 0.16 (18%) in RPBE. On average rev-vdW-DF2 put the 7 from the gas 0.56 eV (77%) too low, the 5 splittings on the surface 0.29 eV (31%) too low and the 3 recombinations 0.28 eV (22%) too high. In rev-vdW-DF2, 29 differences between them of over 0.2 eV (0.87 on average) were 58% off, and 86% had the right sign. So rev-vdW-DF2 missed our pass mark (0.2 eV and 25%, with differences under 50% off and 85% right in sign). RPBE met it. Trends between faces are barely tested. No measured case had a halogen, a precursor or a large ligand, or was on Mo or a silicide.", "No measured case had B, Si, P, a bare cluster or a C–C scission, and the error in an energy of formation grows with each atom.", "A random 162 steps were searched again on PET-MAD alone, about three times as hard and from another seed. In rev-vdW-DF2 its top was over 0.1 eV lower (about 14% of a typical barrier) in 24, and that much higher in 11. Only 10 of the lower ones were converged saddles that lead to the products, and those were at most 0.5 eV lower.", "As a test of the program alone, VASP made r²SCAN+rVV10 single points on the same structures for 1099 steps of smaller fragments without spin. Its barriers differed from our DFT code's by a mean 0.004 eV (0.6% of their mean size), and by at most 0.03."], "outcome": "The top is a saddle that was converged on DFT's forces, with a negative curvature along its mode. DFT relaxations from its two sides gave the structures before and after it. Those could stop at 0.05 eV/Å, so either may be a shelf and no true minimum.", "top_above_the_reactants_eV": {"rev-vdW-DF2": 1.14, "r²SCAN+rVV10": 1.17, "optB88-vdW": 1.13, "RPBE": 1.13, "range": "0.04 eV, 4% of their mean size (0.04 eV without RPBE)"}, "reaction_energy_eV": {"rev-vdW-DF2": -0.11, "r²SCAN+rVV10": -0.12, "optB88-vdW": -0.14, "RPBE": -0.11, "range": "0.03 eV, 25% of their mean size (0.03 eV without RPBE)", "signs": "agree"}, "rates": {"about": "By transition-state theory, at kT/h over the highest in free energy of the top and the two sides, with no tunnelling, diffusion or count of equivalent paths. Where two fragments meet, a constant is per site, and is to be multiplied by both coverages. The adsorbate's atoms vibrate harmonically on a rigid slab, with imaginary modes and those under 50 cm⁻¹ raised to that, which understates the entropy of what is loosely bound.", "°C": [200, 300, 400], "forward": {"rev-vdW-DF2_zero_point_change_to_the_top_eV": -0.06, "rev-vdW-DF2_prefactor_over_the_top_at_300_°C_per_s": "1.4e+13", "log10_rate_constant_per_s": {"rev-vdW-DF2": [1.6, 3.7, 5.1], "r²SCAN+rVV10": [1.2, 3.4, 4.9], "optB88-vdW": [1.7, 3.8, 5.2], "RPBE": [1.7, 3.7, 5.2], "range": [0.5, 0.4, 0.3], "range_without_RPBE": [0.5, 0.4, 0.3]}}, "backward": {"rev-vdW-DF2_zero_point_change_to_the_top_eV": -0.02, "rev-vdW-DF2_prefactor_over_the_top_at_300_°C_per_s": "5.2e+12", "log10_rate_constant_per_s": {"rev-vdW-DF2": [-0.5, 1.8, 3.5], "r²SCAN+rVV10": [-0.9, 1.5, 3.2], "optB88-vdW": [-0.7, 1.7, 3.3], "RPBE": [-0.4, 1.9, 3.6], "range": [0.5, 0.4, 0.4], "range_without_RPBE": [0.4, 0.3, 0.3]}}}, "in_rev-vdW-DF2": {"apart": {"CCN*": "C to 1 Nb and 2 Si; C to 2 Nb; N to 2 Nb and 1 Si", "C2*": "C to 2 Nb and 1 Si (×2)", "N*": "N to 2 Nb and 1 Si"}, "along_the_path": {"before": {"eV_against_the_top_on_the_structures_mesh": -0.34, "parting_C2–N3_Å": 1.42, "bonded": "C to 2 Nb and 1 Si; C to 1 Nb and 1 Si; N to 1 Nb and 2 Si"}, "top": {"eV_against_the_top_on_the_structures_mesh": 0.0, "parting_C2–N3_Å": 1.83, "bonded": "C to 2 Nb and 1 Si (×2); N to 1 Nb and 2 Si"}, "after": {"eV_against_the_top_on_the_structures_mesh": -0.77, "parting_C2–N3_Å": 2.8, "bonded": "C to 2 Nb and 1 Si; C to 1 Nb and 1 Si; N to 1 Nb and 2 Si"}}, "at_the_top": {"bonds_to_the_slab_Å": {"C1–Si(s)": [1.79], "C1–Nb(s)": [2.25, 2.41], "C2–Si(s)": [2.0], "C2–Nb(s)": [2.5, 2.57], "N3–Si(s)": [1.77, 1.84], "N3–Nb(s)": [2.28]}, "own_bonds_Å": {"C1–C2": 1.35, "C2–N3": 1.83}, "bader_charge_e": -3.53, "bader_charges_e": {"C1": -1.26, "C2": -0.53, "N3": -1.74}, "work_function_eV": {"clean": 4.98, "with_it": 4.88}, "d_band_centre_of_the_bonded_atoms_when_clean_eV": 0.6, "largest_move_of_a_slab_atom_Å": 0.59, "wavenumbers_cm-1": "477i 311 355 403 426 459 570 692 1419", "structure_Å": "C1 0.00 0.00 0.25; C2 0.34 1.31 0.31; N3 -1.10 2.43 0.18; Nb(s) -1.29 0.96 -1.56; Nb(s) 1.70 -0.25 -1.22; Si(s) -0.79 -1.52 -0.24; Si(s) 2.05 2.22 -0.21; Si(s) -0.45 3.84 -0.67; Si(s) -2.93 2.28 0.12"}}, "notes_on_the_results": {"doubts": ["CCN* moves an atom of the slab by 1.07 Å, so it doesn't simply lie on the face as that was cut.", "N* moves an atom of the slab by 0.78 Å, so it doesn't simply lie on the face as that was cut."]}, "run_times": ["a search for a fragment's poses with the learned potential PET-MAD (90 atoms): 403 s on 16 vCPUs (AMD EPYC).", "a search for a step's saddles with the learned potential PET-MAD (90 atoms): 1,111 s on 16 vCPUs (Intel Xeon).", "rev-vdW-DF2 search for a saddle and its ends in our DFT code, with the learned potential PET-MAD choosing the steps (90 atoms): 571 s on 16 vCPUs (AMD EPYC).", "rev-vdW-DF2 relaxation of a slab in our DFT code (87 atoms): 33 s on 16 vCPUs (AMD EPYC).", "rev-vdW-DF2 single point on a slab in our DFT code, with a search for lower electronic states, 3 runs (87 to 90 atoms): 16 to 257 s each on 16 vCPUs (AMD EPYC).", "r²SCAN+rVV10 single point on a slab in our DFT code, with a search for lower electronic states, 2 runs (87 to 90 atoms): 126 to 230 s each on 16 vCPUs (AMD EPYC, Intel Xeon).", "optB88-vdW single point on a slab in our DFT code, with a search for lower electronic states, 2 runs (87 to 90 atoms): 36 to 108 s each on 16 vCPUs (AMD EPYC, Intel Xeon).", "RPBE single point on a slab in our DFT code, with a search for lower electronic states, 2 runs (87 to 90 atoms): 31 to 65 s each on 16 vCPUs (AMD EPYC, Intel Xeon).", "searches for saddles and their ends with a learned potential, and not DFT (90 atoms): 9 s on one shared H100.", "rev-vdW-DF2 force constants of an adsorbate by finite differences in our DFT code (90 atoms): 261 s on 16 vCPUs (AMD EPYC)."]}